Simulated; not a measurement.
{"formula": "FePd", "space_group": "Pmma", "property": "optical response and colour of a metal", "method": {"name": "r²SCAN", "program": "dft", "known_error": "In our tests on 21 metals, its reflectance near 633 nm missed the measured one by 4 percentage points in the median, but by 19 to 28 in copper, TiN and AuAl₂, and in an earlier test by 38 in VN."}, "notes": ["The spectrum is that of independent particles, without local fields or spin–orbit coupling. The free electrons' damping isn't calculated, but taken as 0.1 eV. The transitions between bands are smeared by 0.1 eV, and their lifetimes, which would smooth peaks and dips, are left out.", "A reflectance is a flat surface's at normal incidence, and the colour is that of its mirror reflection in daylight. They and ε are means over polarisations. The film is free-standing and has that mean ε, and the sunlight is AM1.5G. The sphere is far smaller than the wavelength, and a value for a range is a mean over photon energy.", "These are the figures of the magnetic order that is given, and can change much with that order. The plasma energy and colour can be far off if the moments are false.", "The lowest plasmon is taken as the first energy at which ε₁ rises through zero with an ε₂ under 2, or under 5 if that zero is sharp.", "The remaining notes are on the crystal's structure and ground state.", "r²SCAN puts the magnetic metals Cr, Fe and Co too low in energy beside many of their compounds, so one that has been made can seem unstable, most of all where that element is among its competing phases.", "r²SCAN can give a metal moments that are too large, or that the real one lacks, and can choose the wrong order."], "caution": "The crystal's structure or ground state is in some doubt; see the notes after the results.", "values": {"unscreened_plasma_energy_of_free_electrons_eV": 6.48, "least_unscreened_plasma_energy_over_polarisations_eV": 6.23, "polarisation_of_plasmon_and_onset": "none, as they are those of the mean ε", "lowest_plasmon_eV": null, "interband_onset_eV": null, "reflectance_percent": {"450 nm": 54, "550 nm": 58, "633 nm": 60, "650 nm": 60}, "permittivity_at_633_nm": {"ε1": -4.5, "ε2": 23}, "interband_ε2": {"0.5 eV": 32, "0.75 eV": 28, "1 eV": 23, "1.25 eV": 21, "1.5 eV": 19, "2 eV": 22, "3 eV": 13, "5 eV": 6.4}, "plasmonic_quality_−ε1/ε2_at_633_nm": 0.2, "colour_CIELAB": {"L*": 81, "a*": -1, "b*": 3, "C*": 4}, "sunlight_absorbed_by_an_opaque_piece_percent": 36, "daylight_through_a_10_nm_film_percent": 21, "width_of_hyperbolic_range_eV": 0.0, "absorption_of_a_small_sphere_in_water_um2_per_um3": {"400 to 700 nm": 15, "700 to 1350 nm": 5.7}, "mean_interband_ε2_from_800_to_2500_nm": 24}, "structure": {"cell": {"a": 4.454, "b": 2.684, "c": 4.614}, "sites": [["Fe", "2e", 0.25, 0, 0.1856], ["Pd", "2f", 0.25, 0.5, 0.6884]], "relaxed_in": "r²SCAN", "starting_structure": "a calculated one from the Alexandria database"}, "ground_state": {"method": "r²SCAN", "program": "dft", "energy_above_hull_meV_per_atom": 44, "magnetic_order": "ferromagnetic"}, "notes_on_the_results": {"notes": ["The free electrons' plasma energy is 6.48 eV (6.2 along a, 6.8 along b and 6.4 along c). The mean ε₁ first rises through zero at 8.23 eV, but with an ε₂ of 2.0 that is too damped to count as a plasmon. With such a loss a zero counts only if its width is under a fifth of its energy, and this one's width is 2.02 eV. The mean ε has no plasmon up to 24 eV.", "Up to 8 eV, the mean ε₂ of the transitions between bands has a local peak of 24 at 1.8 eV. It is already over 1 at 0.3 eV, the lowest energy that is looked at, so no onset is given.", "At 633 nm, depending on the polarisation, it reflects 58% along a, 63% along b and 58% along c, a contrast of 5 points.", "The absorption of a small sphere of it in water has no strong, clear peak between 0.5 and 5 eV, but rises to 84 μm² per μm³ by 5 eV. The sphere's plasmon needs ε₁ near −3.5 and a small ε₂.", "From 2.80 eV to 3.15 eV, ε₁ is negative for one polarisation and positive for another, and that is the widest of several such stretches. But to count as hyperbolic it has to be larger in size than ε₂ in both, and no such range is 0.05 eV wide. Within that stretch it comes nearest at 2.96 eV, where ε is −2.5 + 13i along a, −8.1 + 13i along b and 1.6 + 14i along c.", "The remaining notes are on the crystal's structure and ground state.", "Another structure of this formula, one from the Materials Project in space group P4/mmm, lies 37 meV per atom below the crystal."]}, "run_times": {"this_property": ["r²SCAN single point with independent-particle optics (4 atoms, 3,872 k-points, 38 empty bands, spin-polarised): 7.3 min on 16 vCPUs (AMD EPYC)."]}}